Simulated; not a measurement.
{"film": "amorphous In–Zn oxide (In:Zn = 1:1)", "defect": "one added H", "method": "Plane-wave PAW DFT in VASP 6.6.1, with the potentials In_d, Ga_d_GW, Zn, O and H, at 450 eV, in a periodic amorphous cell of about 72 metal atoms, made self-consistent at the one k-point (¼, ¼, ¼). Each run begins with a rough one in PBEsol, which in a charged cell gives a BRMIX warning, as it starts from neutral atoms. Every run is a single point at a structure that r²SCAN relaxed in our DFT code, in a cell that a learned potential had quenched. A defect's structure is a minimum from a search about one site. It needn't be the lowest there, nor its charge the stable one. The cell has one defect for about 100 O, and a uniform background cancels any charge. Its O are matched to the perfect film's by the least movement, which also names any vacant site, and a distance from the defect is from the nearest of that site and its H. r²SCAN and LAK are meta-GGAs, and HSE06 is a screened hybrid. A quadrupole coupling, as NMR sees it, is C_Q = eQV_zz/h, where V_zz is the largest principal value in size of the electric field gradient at the nucleus, with the atoms at rest and no spin. η is that tensor's asymmetry, from 0 to 1, and near 1 the sign of C_Q means little. Q is 2.85783 for ²H, −25.58 for ¹⁷O, 772 for ¹¹⁵In, 107 for ⁷¹Ga and 122 for ⁶⁷Zn, in mb (Pyykkö, Mol. Phys. 116, 1328, 2018), the last good to 8%. The cores are frozen, so their polarisation is left out. The atoms described are any H, any hydroxyl's O, the nearest metal to any H on metal and, where electrons are trapped, the nearby metal or pair of metals whose spheres gain most s electrons in r²SCAN. Beside an H, those must also match the metals that hold the electrons in our DFT code. If that leaves no O or no metal, the most changed one is added, which is that within 4 Å whose 1s level the defect moves most, up or down. In, Ga and Zn count as bonded to O within 2.65, 2.35 and 2.5 Å, and to H within 2.45, 2.2 and 2.25, and H to O within 1.3.", "film's_making": "The film is modelled by 7 cubic, periodic and stoichiometric cells of 162 atoms, with no surface and no hydrogen of their own. A learned potential cooled each from a melt, at 10 K/ps from 1,900 to 700 K, at no pressure. 5 more of this film's cells were dropped for beginning to crystallise. r²SCAN relaxed the cells to zero pressure, though a cube keeps a shear stress of about 1 GPa, and aged them: it put a vacancy (neutral, and +2) or a proton at each O, or a hydride beside each metal atom, relaxed, undid that and relaxed again, and kept any form that was over 0.04 eV lower with no O–O or metal–metal bond. A wider search can still find lower ones. A sputtered or ALD film isn't made so, and its structure may differ.", "known_errors": "Against PySCF's r²SCAN with all electrons in 11 small molecules, the gradients at In, Ga and Zn were on average 10 to 12% too small with the usual potentials, and 2 to 4% with semicore ones, which free the next s and p shells. With either they were about 4% too small at O, and 3% too large at H. In four cells of amorphous InGaZnO₄, semicore potentials raised In's by 10%, Ga's by 9% and Zn's by 4%. No value here is corrected for that. In five defects' cells with the usual potentials, a cutoff of 600 eV or four k-points moved an element's in r²SCAN by under 1% on average. No larger cell was tried, and no second code has repeated a film.", "lab_check": "Against seven measured couplings of Zn, Ga and O in crystalline oxides and hydroxides, r²SCAN's median miss was 20%, which misses our bar of 15%, LAK's 20% and HSE06's 18%. r²SCAN's were 20 to 26% too small at three Ga, 43% at the one Zn, and up to 17% too large at three O. With semicore potentials, which we tried afterwards, its median miss was 18%. We found none at In or H, or in a film.", "series": "Quadrupole couplings: added H atoms in amorphous In–Zn oxide (In:Zn = 1:1)", "cell": {"name": "cell 5, site 127", "atoms_with_no_defect": "In36 Zn36 O90", "side_Å": 12.79, "film's_density_g/cm³": 6.32}, "charge": "−1", "hydrogen_is": "H on metal", "atoms_within_4_Å_of_the_defect_or_described_below,_by_their_numbers_in_this_cell,_xyz_in_Å": "H 162: 0.00 0.00 0.00; In 2: -1.75 0.10 -0.38; Zn 55: 2.45 -0.03 0.89; O 110: 1.53 -1.58 1.83; O 145: -2.24 -1.39 1.24; O 100: 2.76 -0.27 -1.00; O 125: -1.76 1.96 -1.39; O 89: -1.75 -1.86 -1.59; In 30: -0.54 -1.73 2.50; Zn 51: 1.20 2.69 0.97; Zn 46: 2.09 1.22 -2.01; O 153: 1.34 2.69 -1.00; O 127: 2.02 1.42 2.03; O 126: -2.65 1.43 1.31; Zn 57: -0.19 -3.01 -1.77; O 133: -0.48 0.05 3.57; O 138: 0.88 1.02 -3.55; O 81: -0.52 3.68 0.84; O 159: 1.29 -3.57 -0.60; In 27: -1.00 1.93 -3.28; In 14: 2.76 -2.24 -1.78; O 120: 1.05 -2.23 -3.13", "about_this_form": ["A wider search in r²SCAN has since found a lower form at this site and charge.", "This form came from a search for H on metal, which usually isn't the lowest at this charge: in r²SCAN a hydroxyl beside a metal–metal bond is often lower."], "nuclei": [{"nucleus": "²H of atom 162", "is": "an H on metal", "neighbours_(and_how_many_O_each_metal_has)": "In at 1.79 Å (5 O); nearest O at 2.86 and 2.91 Å", "C_Q_MHz": {"r²SCAN": 0.05, "LAK": 0.053, "HSE06": 0.051}, "η": {"r²SCAN": 0.03, "LAK": 0.03, "HSE06": 0.03}}, {"nucleus": "¹⁷O of atom 125", "is": "the most changed O within 4 Å", "neighbours_(and_how_many_O_each_metal_has)": "In at 2.03 Å (5 O), In at 2.12 Å (5 O), In at 2.20 Å (6 O)", "from_the_defect_Å": 2.98, "in_the_perfect_film": "In at 2.02 Å (5 O), In at 2.06 Å (5 O), In at 2.32 Å (6 O)", "moved_from_there_Å": 0.21, "in_the_perfect_film_in_r²SCAN": {"C_Q_MHz": 6.01, "η": 0.34}, "C_Q_MHz": {"r²SCAN": 5.64, "LAK": 5.16, "HSE06": 5.97}, "η": {"r²SCAN": 0.56, "LAK": 0.56, "HSE06": 0.57}}, {"nucleus": "¹¹⁵In of atom 2", "is": "the nearest metal to an H on metal", "neighbours": "O at 2.12, 2.25, 2.26, 2.30 and 2.33 Å; H at 1.79 Å; nearest metal In at 3.15 Å", "from_the_defect_Å": 1.79, "in_the_perfect_film": "O at 2.02, 2.11, 2.12, 2.21 and 2.29 Å; nearest metal In at 3.12 Å", "moved_from_there_Å": 0.26, "in_the_perfect_film_in_r²SCAN": {"C_Q_MHz": -299, "η": 0.18}, "C_Q_MHz": {"r²SCAN": 326, "LAK": 321, "HSE06": 341}, "η": {"r²SCAN": 0.7, "LAK": 0.71, "HSE06": 0.71}}], "other_atoms_within_4_Å": {"columns": "the atom (and its neighbours), its distance from the defect in Å, C_Q in MHz in the perfect film in r²SCAN, the same here in r²SCAN, LAK and HSE06, and η here in r²SCAN", "rows": ["Zn 55 (4 O) 2.61 -23.3 -23.4 -23.6 -24.6 0.68", "O 110 (In2Zn2) 2.86 -2.49 -2.74 -2.65 -2.92 0.20", "O 145 (In4, was In3) 2.91 3.57 3.06 2.88 3.22 0.79", "O 100 (InZn2) 2.95 4.41 4.00 3.71 4.15 0.32", "O 89 (In2Zn2) 3.01 -2.23 -2.17 -2.11 -2.16 0.60", "In 30 (5 O) 3.09 177 214 213 224 0.72", "Zn 51 (4 O) 3.10 -27.6 -29.2 -29.3 -30.8 0.52", "Zn 46 (4 O) 3.15 18.5 22.0 22.6 22.6 0.53", "O 153 (InZn3) 3.16 -2.66 -2.68 -2.55 -2.79 0.21", "O 127 (InZn2) 3.20 5.10 5.14 4.74 5.35 0.57", "O 126 (In4) 3.28 2.63 2.89 2.62 3.09 0.88", "Zn 57 (4 O) 3.50 15.8 -19.2 -19.6 -20.2 0.80", "O 133 (In3) 3.60 6.26 6.35 5.89 6.64 0.27", "O 138 (In3Zn) 3.80 1.46 1.46 -1.31 1.63 0.99", "O 81 (In3Zn) 3.81 2.86 2.78 2.58 2.92 0.72", "O 159 (In2Zn2, was In2Zn3) 3.85 1.62 1.66 1.59 1.68 0.86", "In 27 (5 O) 3.93 -139 -161 -160 -171 0.85", "In 14 (6 O) 3.97 -82 -71 -70 -76 0.94", "O 120 (In2Zn2) 3.98 -3.29 -3.33 -3.09 -3.61 0.27"]}, "run_times": ["r²SCAN ground state, with core levels and field gradients, in VASP, 2 runs (162 to 163 atoms): 734 to 1,143 s each on 16 vCPUs (AMD EPYC).", "LAK ground state, with core levels and field gradients, in VASP (163 atoms): 805 s on 16 vCPUs (Intel Xeon).", "HSE06 ground state, with core levels and field gradients, in VASP (163 atoms): 2,418 s on 16 vCPUs (Intel Xeon)."]}